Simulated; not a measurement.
{"formula": "Ta5Co4P4", "space_group": "I4/m", "property": "Bader charges", "method": {"name": "r²SCAN, with Bader's analysis of the density", "program": "our DFT code", "known_error": "In our tests on over 100 crystals, our DFT code's and VASP's mean charges of an element differed by 0.01 e in the median, and by about 0.3 e at most, in perchlorates, where our DFT code's match a calculation with all the electrons."}, "notes": ["Sites are numbered by element in the order of the structure's list, and are given only where an element's atoms differ by 0.05 e or more.", "A Bader charge is not an oxidation state: in a salt it's usually smaller, and in an alloy it also counts how the atoms share the space.", "Our own script averages the atoms' charges, and gives any maximum of the density on a bond between two like atoms of a non-metal or metalloid to those atoms.", "Electrons between the atoms, as in an electride, count as an atom's unless the density has a maximum there.", "The values leave out spin–orbit coupling.", "The remaining notes are on the crystal's structure and ground state.", "r²SCAN puts the magnetic metals Cr, Fe and Co too low in energy beside many of their compounds, so one that has been made can seem unstable, most of all where that element is among its competing phases.", "r²SCAN can give a metal moments that are too large, or that the real one lacks, and can choose the wrong order."], "values": {"mean_charges_e": {"Ta": 1.1, "Co": -0.08, "P": -1.3}, "charges_of_unlike_sites_e": {"Ta1": 0.71, "Ta2": 1.2}, "mean_basin_volumes_Å3": {"Ta": 13.7, "Co": 10.5, "P": 14.8}}, "structure": {"cell": {"a": 9.855, "c": 3.496}, "sites": [["Ta", "2a", 0, 0, 0], ["Ta", "8h", 0.3035, 0.3686, 0], ["Co", "8h", 0.1106, 0.5811, 0], ["P", "8h", 0.0543, 0.2616, 0]], "relaxed_in": "r²SCAN", "starting_structure": "a guess, made by putting other elements into another crystal's structure, and relaxing or resizing it with learned potentials"}, "ground_state": {"method": "r²SCAN", "program": "our DFT code", "energy_above_hull_meV_per_atom": 18, "magnetic_order": "antiferromagnetic"}, "run_times": {"this_property": ["Our DFT code, r²SCAN single point with Bader charges (26 atoms, 324 k-points, spin-polarised): 2.0 min on 16 vCPUs (AMD EPYC)."]}}